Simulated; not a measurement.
{"formula": "ScTi2TaN4", "space_group": "P2/m", "property": "orbital make-up of the electronic states", "method": {"name": "r²SCAN, with Löwdin's projections of the states", "program": "our DFT code", "known_error": "In our tests on 61 crystals, our DFT code and VASP agreed within 0.05 eV on a centre and 1 point on a share nine times in ten, but another choice of orbitals often changes a share by 10 to 60% of itself, and typically moves a centre by 0.1 eV, or by 0.3 for an early metal's d and 0.7 for a metal's p."}, "notes": ["Our DFT code projects the states on free atoms' orbitals, made orthogonal by Löwdin's method, and our own script averages over energy, so counts and shares are approximate.", "A shell's centre is the mean energy of the middle 80% of its filled states, over all its element's atoms, and its marks are the means around their 10% and 90% points. Its count includes its share of the bonds, so a formally empty shell has one too.", "What a shell has below the lowest energy that is counted, as in the 2s bands of N, O and F, is left out, so its count can be short.", "Energies are from the Fermi level, and states are counted down to −12 eV. A shell may have gaps between its marks, so its centre is a mean and needn't be a level. Weight in a distant band can pull a mark far out, and the centre too.", "Densities of states are of both spins, and are converged to about 5%, except beside narrow peaks and in dips. Those at the Fermi level are averaged over about 0.1 eV, so beside a steep edge they take in its tail.", "The rest of the states lies in shells that aren't named, such as most elements' outer s, or in no orbital, as between the atoms. Most metals' empty p shells aren't projected on, so their neighbours' counts and shares take in part of that weight.", "The d shell of Sc is wide enough to take in part of the neighbours' states, so its weight in the filled states and at the Fermi level can be too high.", "These states are calculated without spin–orbit coupling, which would split Ta 5d."], "structure": {"cell": {"a": 5.288, "b": 3.061, "c": 5.318, "beta": 109.3}, "sites": [["Sc", "1a", 0, 0, 0], ["Ti", "1e", 0.5, 0.5, 0], ["Ti", "1g", 0.5, 0, 0.5], ["Ta", "1f", 0, 0.5, 0.5], ["N", "2m", 0.2561, 0, 0.7495], ["N", "2n", 0.2577, 0.5, 0.257]], "relaxed_in": "r²SCAN", "starting_structure": "a calculated one from the Alexandria database"}, "values": {"filled_shells": {"Sc 3d": {"electrons_per_atom": 1.6, "centre_eV": -4.56, "lower_mark_eV": -7.1, "upper_mark_eV": -0.7}, "Ti 3d": {"electrons_per_atom": 2.5, "centre_eV": -3.87, "lower_mark_eV": -6.9, "upper_mark_eV": -0.3}, "Ta 5d": {"electrons_per_atom": 3.2, "centre_eV": -4.88, "lower_mark_eV": -7.5, "upper_mark_eV": -0.6}, "N 2p": {"electrons_per_atom": 4.2, "centre_eV": -5.61, "lower_mark_eV": -7.4, "upper_mark_eV": -3.7}}, "states_at_the_fermi_level_per_eV_per_atom": 0.38, "mean_states_per_eV_per_atom_in_ranges_from_the_fermi_level": {"−1.5 to 0 eV": 0.25, "−0.3 to 0 eV": 0.34, "0 to 0.3 eV": 0.42, "0 to 1.5 eV": 0.56}, "shares_at_the_fermi_level_percent": {"Ti 3d": 57, "Ta 5d": 18, "N 2p": 14, "Sc 3d": 8, "the rest": 3}, "states_at_the_fermi_level_per_eV_per_atom_of_its_element": {"Sc 3d": 0.25, "Ti 3d": 0.87, "Ta 5d": 0.55, "N 2p": 0.11}}, "ground_state": {"method": "r²SCAN", "program": "our DFT code", "energy_above_hull_meV_per_atom": 99, "magnetic_order": "none"}, "notes_on_the_results": {"notes": ["Within 1.5 eV of the Fermi level the density of states, per eV and atom and averaged over about 0.1 eV, is highest (0.92) at the upper end of that range. Within 1.5 eV of the Fermi level it is lowest (0.14) at the lower end of that range."]}, "run_times": {"this_property": ["Our DFT code, r²SCAN single point with density of states (8 atoms, 588 k-points, 3,549-point k-mesh for the density of states): 26 s on 16 vCPUs (AMD EPYC)."]}}